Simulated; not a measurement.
{"formula": "Ta2VRu", "space_group": "P4/mmm", "property": "Bader charges", "method": {"name": "r²SCAN, with Bader's analysis of the density", "program": "our DFT code", "known_error": "In our tests on over 100 crystals, our DFT code's and VASP's mean charges of an element differed by 0.01 e in the median, and by about 0.3 e at most, in perchlorates, where our DFT code's match a calculation with all the electrons."}, "notes": ["A Bader charge is not an oxidation state: in a salt it's usually smaller, and in an alloy it also counts how the atoms share the space.", "Our own script averages the atoms' charges, and gives any maximum of the density on a bond between two like atoms of a non-metal or metalloid to those atoms.", "Electrons between the atoms, as in an electride, count as an atom's unless the density has a maximum there.", "The values leave out spin–orbit coupling."], "structure": {"cell": {"a": 4.457, "c": 3.132}, "sites": [["Ta", "2e", 0, 0.5, 0.5], ["V", "1a", 0, 0, 0], ["Ru", "1c", 0.5, 0.5, 0]], "relaxed_in": "r²SCAN", "starting_structure": "a calculated one from the Open Quantum Materials Database"}, "values": {"mean_charges_e": {"Ta": 0.57, "V": 0.4, "Ru": -1.54}, "mean_basin_volumes_Å3": {"Ta": 15.6, "V": 11.8, "Ru": 19.2}}, "ground_state": {"method": "r²SCAN", "program": "our DFT code", "energy_above_hull_meV_per_atom": 14, "magnetic_order": "none"}, "notes_on_the_results": {"notes": ["The remaining notes are on the crystal's structure and ground state.", "The crystal lies 14 meV per atom above another structure of this formula, one from OQMD in space group P4/mmm too but with its atoms arranged differently."]}, "run_times": {"this_property": ["Our DFT code, r²SCAN single point with Bader charges (4 atoms, 3,328 k-points): 38 s on 4 vCPUs (Intel Xeon)."]}}